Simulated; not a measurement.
{"material": "SrTiO₃/AgTaO₃ on AgTaO₃(001)", "family": "junctions of perovskite oxides", "design": {"substrate": "AgTaO3", "face": "001", "first": "SrTiO3", "second": "AgTaO3"}, "junction": "SrTiO₃/AgTaO₃ on AgTaO₃(001)", "structure": "perovskite", "substrate": "AgTaO₃", "face": "(001)", "method": {"program": "dft", "version": "0.2.0 for most permittivities and relaxations of superlattices", "settings": "PAW at 520 eV. Each layer is relaxed in r²SCAN as a strained bulk crystal. Its band edges are those of a dielectric-dependent hybrid, which is PBE0 with its share of exact exchange set once to the inverse of the layer's electronic permittivity in r²SCAN. r²SCAN adds the shifts from a finer k-mesh and from spin–orbit coupling. The potentials at the atoms of an r²SCAN superlattice line up the two layers, whose middles are held while the interfaces relax, and the barriers are the mean of its two interfaces'."}, "check_against_measurements": {"summary": "The barrier for holes was compared with five measured junctions (Schafranek et al., 2011; Treske et al., 2015; Baniecki et al., 2017; Kim et al., 2019; Hoffmann et al., 2026), which are too few for a verdict. Two of the five are photoemission values that their authors think 0.3 and 0.4 eV too small, and two more junctions were left out since laboratories disagree. Its mean error was 0.58 eV in a value, more than the measured values' mean size of 0.34 eV, and 0.43 eV in a change between two junctions, which beats predicting no change (0.73 eV) only through one of the five. Two barriers calculated as 1.1 eV were measured as 0.16 and 0.30 eV, and one calculated as −0.54 eV as 0.15 eV. HSE06, which hadn't been chosen beforehand, did better on the same five, with 0.37 eV in a value and 0.16 eV in a change. The barrier for electrons did worse than predicting no change, with a mean error of 1.2 eV on six junctions, whose values were derived from valence offsets and gaps, or from tunnelling fits that their authors call underestimates (Kim et al., 2017 and 2019; Cho et al., 2021). Alloys and the gaps are unchecked.", "properties": {"barrier for holes": {"bar": "missed, with too few cases, an error in a change of 0.43 eV, against a bar of 0.35 and 0.73 for predicting no change, and an error in a value of 0.58 eV, against a bar of 0.17", "least_change_taken_as_resolved": "0.75 eV"}}, "failed": {"barrier for electrons": "an error in a change of 0.83 eV, against a bar of 0.13 and 0.27 for predicting no change"}}, "warnings": "An alloy is one small ordered cell, the interfaces are undoped, and the atoms don't vibrate. Whether a layer could be grown, or would relax its strain, separate or take another structure, is untested. Each bulk layer keeps a centre of inversion, so a ferroelectric is calculated unpolarised. The superlattice's free planes can polarise. In five junctions with a titanate, barring their moves in the plane changed the r²SCAN line-up by up to 0.05 eV. Relaxed in the DFT code's r²SCAN, eleven alloys' lattice constants lay from 0.1% below to 0.8% above the interpolated ones, so an alloy's strains can be out by that much. Two B cations in equal amounts are in rock-salt order, whose gap may be far from a random alloy's. The layers share an AO plane at one interface and a BO₂ plane at the other, and the barriers are the mean of the two. Those planes leave no charge even where the cations' valences differ, so any electron gas is left out.", "definitions": "The barrier for electrons is the second layer's conduction edge less the first's, and that for holes is the first's valence edge less the second's. Of the four methods, the last is the result, and the only one that the check against measurements speaks of. The substrate only sets the lattice in the plane. Strain is positive under tension, against a lattice that in an alloy is interpolated linearly between calculated ones.", "barriers_from_the_first_layer_into_the_second_eV": {"r²SCAN": {"electrons": 0.242, "holes": -0.224}, "HSE06": {"electrons": 0.142, "holes": -0.093}, "dielectric-dependent hybrid": {"electrons": 0.169, "holes": -0.184}, "that hybrid with spin–orbit coupling": {"electrons": 0.158, "holes": -0.27}}, "calculated_alignment": "staggered (type II)", "layers": [{"material": "SrTiO₃", "is_an_ordered_model_of_an_alloy": false, "strains_along_the_cell_vectors_in_the_plane_percent": [0.54, 0.54], "principal_strains_in_the_plane_percent": [0.54, 0.54], "strain_along_the_growth_percent": -0.4, "mean_bonds_A": {"Ti–O": 1.96}, "mean_B_O_B_angles_degrees": {"in the plane": 174.6, "across the plane": 172.2}, "electronic_permittivity_r2scan": 5.66, "share_of_exact_exchange": 0.177, "orbitals_of_the_edges_r2scan": {"valence": {"O 2p": 0.995, "Ti 3d": 0.005}, "conduction": {"O 2p": 0.006, "Ti 3d": 0.994}}, "gap_eV": {"r²SCAN": 2.295, "HSE06": 3.371, "dielectric-dependent hybrid": 3.446, "that hybrid with spin–orbit coupling": 3.437}, "structure_before_relaxing_A": {"symbols": ["O", "O", "O", "O", "O", "O", "O", "O", "O", "O", "O", "O", "Ti", "Ti", "Ti", "Ti", "Sr", "Sr", "Sr", "Sr"], "cell": [[5.554, 0.0, 0.0], [0.0, 5.554, 0.0], [0.0, 0.0, 7.786655]], "positions": [[1.24965, 1.52735, -0.194669], [4.02665, 1.24965, 0.194669], [1.52735, 4.30435, -0.194669], [4.30435, 4.02665, 0.194669], [0.277696, 0.0, 1.946664], [2.499304, 2.777, 1.946664], [1.24965, 1.52735, 4.087997], [4.02665, 1.24965, 3.698658], [1.52735, 4.30435, 4.087997], [4.30435, 4.02665, 3.698658], [-0.277696, 0.0, 5.839991], [3.054696, 2.777, 5.839991], [0.0, 0.0, 0.0], [2.777, 2.777, 0.0], [0.0, 0.0, 3.893327], [2.777, 2.777, 3.893327], [2.777, 0.0, 1.946664], [0.0, 2.777, 1.946664], [2.777, 0.0, 5.839991], [0.0, 2.777, 5.839991]]}, "structure_after_relaxing_A": {"symbols": ["O", "O", "O", "O", "O", "O", "O", "O", "O", "O", "O", "O", "Ti", "Ti", "Ti", "Ti", "Sr", "Sr", "Sr", "Sr"], "cell": [[5.554, 0.0, 0.0], [0.0, 5.554, 0.0], [0.0, 0.0, 7.78113]], "positions": [[1.387425, 1.389593, 7.688225], [4.164425, 1.387407, 0.092905], [1.389575, 4.166593, 7.688225], [4.166575, 4.164407, 0.092905], [0.132075, 9e-05, 1.945282], [2.644925, 2.77709, 1.945282], [1.387425, 1.389593, 3.98347], [4.164425, 1.387407, 3.79766], [1.389575, 4.166593, 3.98347], [4.166575, 4.164407, 3.79766], [5.421925, -9e-05, 5.835847], [2.909075, 2.77691, 5.835847], [0.0, -0.0, -0.0], [2.777, 2.777, -0.0], [0.0, -0.0, 3.890565], [2.777, 2.777, 3.890565], [2.77765, -0.000399, 1.945282], [-0.00065, 2.776601, 1.945282], [2.77635, 0.000399, 5.835847], [0.00065, 2.777399, 5.835847]]}}, {"material": "AgTaO₃", "is_an_ordered_model_of_an_alloy": false, "strains_along_the_cell_vectors_in_the_plane_percent": [0.0, 0.0], "principal_strains_in_the_plane_percent": [0.0, 0.0], "strain_along_the_growth_percent": 0.07, "mean_bonds_A": {"Ta–O": 1.99}, "mean_B_O_B_angles_degrees": {"in the plane": 161.3, "across the plane": 162.3}, "electronic_permittivity_r2scan": 5.93, "share_of_exact_exchange": 0.169, "orbitals_of_the_edges_r2scan": {"valence": {"O 2p": 0.436, "Ag 4d": 0.559}, "conduction": {"Ta 5d": 1.0}}, "gap_eV": {"r²SCAN": 2.314, "HSE06": 3.42, "dielectric-dependent hybrid": 3.431, "that hybrid with spin–orbit coupling": 3.324}, "structure_before_relaxing_A": {"symbols": ["O", "O", "O", "O", "O", "O", "O", "O", "O", "O", "O", "O", "Ta", "Ta", "Ta", "Ta", "Ag", "Ag", "Ag", "Ag"], "cell": [[5.554, 0.0, 0.0], [0.0, 5.554, 0.0], [0.0, 0.0, 7.854]], "positions": [[1.24965, 1.52735, -0.196364], [4.02665, 1.24965, 0.196364], [1.52735, 4.30435, -0.196364], [4.30435, 4.02665, 0.196364], [0.277681, 0.0, 1.9635], [2.499319, 2.777, 1.9635], [1.52735, 1.24965, 4.123364], [4.30435, 1.52735, 3.730636], [1.24965, 4.02665, 4.123364], [4.02665, 4.30435, 3.730636], [-0.277681, 0.0, 5.8905], [3.054681, 2.777, 5.8905], [0.0, 0.0, 0.0], [2.777, 2.777, 0.0], [0.0, 0.0, 3.927], [2.777, 2.777, 3.927], [2.777, 0.0, 1.9635], [0.0, 2.777, 1.9635], [2.777, 0.0, 5.8905], [0.0, 2.777, 5.8905]]}, "structure_after_relaxing_A": {"symbols": ["O", "O", "O", "O", "O", "O", "O", "O", "O", "O", "O", "O", "Ta", "Ta", "Ta", "Ta", "Ag", "Ag", "Ag", "Ag"], "cell": [[5.554, 0.0, 0.0], [0.0, 5.554, 0.0], [0.0, 0.131086, 7.859649]], "positions": [[1.218605, 1.688135, 7.64296], [3.995605, 1.219952, 0.21669], [1.558395, 4.465135, 7.64296], [4.335395, 3.996952, 0.21669], [0.306145, 0.032772, 1.964912], [2.470855, 2.809772, 1.964912], [1.558395, 1.285495, 4.146514], [4.335395, 1.622592, 3.713135], [1.218605, 4.062495, 4.146514], [3.995605, 4.399592, 3.713135], [5.247855, 0.098315, 5.894737], [3.083145, 2.875315, 5.894737], [0.0, -0.0, 0.0], [2.777, 2.777, -0.0], [0.0, 0.065543, 3.929825], [2.777, 2.842543, 3.929825], [2.769594, 0.032772, 1.964912], [0.007406, 2.809772, 1.964912], [2.784406, 0.098315, 5.894737], [-0.007406, 2.875315, 5.894737]]}}], "superlattice": {"thicknesses_A": {"AgTaO₃": 21.6, "SrTiO₃": 25.3}, "atoms_held": [1, 3, 6, 8, 11, 14, 17, 20, 23, 26, 29, 31, 34, 36, 39, 42, 45, 48, 51, 53, 56, 59, 63, 66, 70, 73, 76, 79, 82, 85, 89, 92, 95, 98, 102, 105, 108, 111, 115, 118], "structure_before_relaxing_A": {"symbols": ["O", "O", "O", "O", "O", "O", "O", "O", "O", "O", "O", "O", "O", "O", "O", "O", "O", "O", "O", "O", "O", "O", "O", "O", "O", "O", "O", "O", "O", "O", "O", "O", "O", "Ta", "Ta", "Ta", "Ta", "Ta", "Ta", "Ta", "Ta", "Ta", "Ta", "Ta", "Ag", "Ag", "Ag", "Ag", "Ag", "Ag", "Ag", "Ag", "Ag", "Ag", "Ag", "O", "O", "O", "O", "O", "O", "O", "O", "O", "O", "O", "O", "O", "O", "O", "O", "O", "O", "O", "O", "O", "O", "O", "O", "O", "O", "O", "O", "O", "O", "O", "O", "O", "O", "O", "O", "O", "O", "O", "Ti", "Ti", "Ti", "Ti", "Ti", "Ti", "Ti", "Ti", "Ti", "Ti", "Ti", "Ti", "Ti", "Sr", "Sr", "Sr", "Sr", "Sr", "Sr", "Sr", "Sr", "Sr", "Sr", "Sr", "Sr", "Sr"], "cell": [[5.554, 0.0, 0.0], [0.0, 5.554, 0.0], [0.0, 0.360487, 46.902707]], "positions": [[1.218605, 1.917535, 46.686018], [1.218605, 1.688135, 7.64296], [1.218605, 1.819221, 15.502609], [3.995605, 1.351038, 8.076339], [3.995605, 1.482124, 15.935988], [1.558395, 4.694535, 46.686018], [1.558395, 4.465135, 7.64296], [1.558395, 4.596221, 15.502609], [4.335395, 4.128038, 8.076339], [4.335395, 4.259124, 15.935988], [0.306145, 0.032772, 1.964912], [0.306145, 0.163858, 9.824561], [0.306145, 0.294944, 17.68421], [2.470855, 2.809772, 1.964912], [2.470855, 2.940858, 9.824561], [2.470855, 3.071944, 17.68421], [1.558395, 1.285495, 4.146514], [1.558395, 1.416581, 12.006163], [1.558395, 1.547667, 19.865812], [4.335395, 1.622592, 3.713135], [4.335395, 1.753678, 11.572784], [4.335395, 1.884764, 19.432433], [1.218605, 4.062495, 4.146514], [1.218605, 4.193581, 12.006163], [1.218605, 4.324667, 19.865812], [3.995605, 4.399592, 3.713135], [3.995605, 4.530678, 11.572784], [3.995605, 4.661764, 19.432433], [5.247855, 0.098315, 5.894737], [5.247855, 0.229401, 13.754386], [3.083145, 2.875315, 5.894737], [3.083145, 3.006401, 13.754386], [3.083145, 3.137487, 21.614035], [0.0, -0.0, -0.0], [0.0, 0.131086, 7.859649], [0.0, 0.262172, 15.719298], [2.777, 2.908086, 7.859649], [2.777, 3.039172, 15.719298], [0.0, 0.065543, 3.929825], [0.0, 0.196629, 11.789474], [0.0, 0.327715, 19.649123], [2.777, 2.842543, 3.929825], [2.777, 2.973629, 11.789474], [2.777, 3.104715, 19.649123], [2.769594, 0.032772, 1.964912], [2.769594, 0.163858, 9.824561], [2.769594, 0.294944, 17.68421], [0.007406, 2.809772, 1.964912], [0.007406, 2.940858, 9.824561], [0.007406, 3.071944, 17.68421], [2.784406, 0.098315, 5.894737], [2.784406, 0.229401, 13.754386], [5.546594, 2.875315, 5.894737], [5.546594, 3.006401, 13.754386], [5.546594, 3.137487, 21.614035], [1.387425, 1.75008, 23.466412], [1.387425, 1.75008, 31.247542], [1.387425, 1.75008, 39.028672], [4.164425, 1.747894, 23.652222], [4.164425, 1.747894, 31.433352], [4.164425, 1.747894, 39.214482], [4.164425, 1.387407, 0.092905], [1.389575, 4.52708, 23.466412], [1.389575, 4.52708, 31.247542], [1.389575, 4.52708, 39.028672], [4.166575, 4.524894, 23.652222], [4.166575, 4.524894, 31.433352], [4.166575, 4.524894, 39.214482], [4.166575, 4.164407, 0.092905], [0.132075, 0.360577, 25.504599], [0.132075, 0.360577, 33.285729], [0.132075, 0.360577, 41.066859], [2.644925, 3.137576, 25.504599], [2.644925, 3.137576, 33.285729], [2.644925, 3.137576, 41.066859], [1.387425, 1.75008, 27.542787], [1.387425, 1.75008, 35.323917], [1.387425, 1.75008, 43.105047], [4.164425, 1.747894, 27.356977], [4.164425, 1.747894, 35.138107], [4.164425, 1.747894, 42.919237], [1.389575, 4.52708, 27.542787], [1.389575, 4.52708, 35.323917], [1.389575, 4.52708, 43.105047], [4.166575, 4.524894, 27.356977], [4.166575, 4.524894, 35.138107], [4.166575, 4.524894, 42.919237], [5.421925, 0.360396, 21.614034], [5.421925, 0.360396, 29.395164], [5.421925, 0.360396, 37.176294], [5.421925, 0.360396, 44.957424], [2.909075, 3.137397, 29.395164], [2.909075, 3.137397, 37.176294], [2.909075, 3.137396, 44.957424], [0.0, 0.360487, 23.559317], [0.0, 0.360487, 31.340447], [0.0, 0.360487, 39.121577], [2.777, 3.137486, 23.559317], [2.777, 3.137487, 31.340447], [2.777, 3.137486, 39.121577], [2.777, 2.777, 0.0], [0.0, 0.360487, 27.449882], [0.0, 0.360487, 35.231012], [0.0, 0.360487, 43.012142], [2.777, 3.137486, 27.449882], [2.777, 3.137486, 35.231012], [2.777, 3.137487, 43.012142], [2.77765, 0.360087, 25.504599], [2.77765, 0.360087, 33.285729], [2.77765, 0.360087, 41.066859], [5.55335, 3.137088, 25.504599], [5.55335, 3.137088, 33.285729], [5.55335, 3.137087, 41.066859], [2.77635, 0.360886, 21.614034], [2.77635, 0.360886, 29.395164], [2.77635, 0.360886, 37.176294], [2.77635, 0.360886, 44.957424], [0.00065, 3.137886, 29.395164], [0.00065, 3.137886, 37.176294], [0.00065, 3.137886, 44.957424]]}, "structure_after_relaxing_A": {"symbols": ["O", "O", "O", "O", "O", "O", "O", "O", "O", "O", "O", "O", "O", "O", "O", "O", "O", "O", "O", "O", "O", "O", "O", "O", "O", "O", "O", "O", "O", "O", "O", "O", "O", "Ta", "Ta", "Ta", "Ta", "Ta", "Ta", "Ta", "Ta", "Ta", "Ta", "Ta", "Ag", "Ag", "Ag", "Ag", "Ag", "Ag", "Ag", "Ag", "Ag", "Ag", "Ag", "O", "O", "O", "O", "O", "O", "O", "O", "O", "O", "O", "O", "O", "O", "O", "O", "O", "O", "O", "O", "O", "O", "O", "O", "O", "O", "O", "O", "O", "O", "O", "O", "O", "O", "O", "O", "O", "O", "O", "Ti", "Ti", "Ti", "Ti", "Ti", "Ti", "Ti", "Ti", "Ti", "Ti", "Ti", "Ti", "Ti", "Sr", "Sr", "Sr", "Sr", "Sr", "Sr", "Sr", "Sr", "Sr", "Sr", "Sr", "Sr", "Sr"], "cell": [[5.554, 0.0, 0.0], [0.0, 5.554, 0.0], [0.0, 0.360487, 46.902707]], "positions": [[1.301828, 1.819392, 46.668096], [1.218605, 1.688135, 7.64296], [1.206849, 1.836978, 15.530117], [3.995605, 1.351038, 8.076339], [3.987088, 1.475328, 15.943616], [1.479987, 4.585506, 46.669068], [1.558395, 4.465135, 7.64296], [1.570321, 4.60849, 15.48396], [4.335395, 4.128038, 8.076339], [4.349507, 4.25162, 15.914963], [0.308111, -0.005741, 1.989559], [0.306145, 0.163858, 9.824561], [0.288045, 0.258, 17.68097], [2.486012, 2.785589, 1.959762], [2.470855, 2.940858, 9.824561], [2.490526, 3.150044, 17.679359], [1.575302, 1.270501, 4.143351], [1.558395, 1.416581, 12.006163], [1.621309, 1.524204, 19.799716], [4.357152, 1.639956, 3.707956], [4.335395, 1.753678, 11.572784], [4.377717, 1.933248, 19.438728], [1.19907, 4.048273, 4.147713], [1.218605, 4.193581, 12.006163], [1.233159, 4.344215, 19.918261], [3.979638, 4.422381, 3.708434], [3.995605, 4.530678, 11.572784], [3.945568, 4.752107, 19.547555], [5.237276, 0.092132, 5.900734], [5.247855, 0.229401, 13.754386], [3.080191, 2.868932, 5.892286], [3.083145, 3.006401, 13.754386], [3.02354, 3.102698, 21.591953], [0.008397, 0.056976, 0.068373], [0.0, 0.131086, 7.859649], [0.026994, 0.238523, 15.713434], [2.777, 2.908086, 7.859649], [2.799401, 3.017193, 15.721754], [0.012645, 0.131916, 3.962187], [0.0, 0.196629, 11.789474], [0.015592, 0.292233, 19.658399], [2.771947, 2.912954, 3.905239], [2.777, 2.973629, 11.789474], [2.801982, 3.065889, 19.652261], [2.806231, 0.099118, 1.920744], [2.769594, 0.163858, 9.824561], [2.776313, 0.277407, 17.662043], [-0.004772, 2.845614, 1.912165], [0.007406, 2.940858, 9.824561], [0.02932, 3.068571, 17.685344], [2.780355, 0.112599, 5.897633], [2.784406, 0.229401, 13.754386], [5.535418, 2.885813, 5.896163], [5.546594, 3.006401, 13.754386], [5.570118, 3.067878, 21.793963], [1.394621, 1.765098, 23.49266], [1.387425, 1.75008, 31.247542], [1.407601, 1.699646, 39.019279], [4.110111, 1.715655, 23.747386], [4.164425, 1.747894, 31.433352], [4.191574, 1.751075, 39.21855], [4.044912, 1.25042, 0.099191], [1.40241, 4.568498, 23.472803], [1.389575, 4.52708, 31.247542], [1.358469, 4.478954, 39.023283], [4.160358, 4.547976, 23.699218], [4.166575, 4.524894, 31.433352], [4.13421, 4.530908, 39.222763], [4.271958, 4.017354, 0.09996], [0.15534, 0.365153, 25.511946], [0.132075, 0.360577, 33.285729], [0.149068, 0.342646, 41.06737], [2.624207, 3.176128, 25.514218], [2.644925, 3.137576, 33.285729], [2.624439, 3.109051, 41.063571], [1.372599, 1.788129, 27.551496], [1.387425, 1.75008, 35.323917], [1.376588, 1.731241, 43.124864], [4.141674, 1.748283, 27.349076], [4.164425, 1.747894, 35.138107], [4.169423, 1.73142, 42.894888], [1.407388, 4.56669, 27.570637], [1.389575, 4.52708, 35.323917], [1.390933, 4.512406, 43.117218], [4.192658, 4.523083, 27.363147], [4.166575, 4.524894, 35.138107], [4.15967, 4.511189, 42.884231], [5.365957, 0.447001, 21.593868], [5.415948, 0.376523, 29.399049], [5.421925, 0.360396, 37.176294], [5.362169, 0.323122, 44.956673], [2.915568, 3.142542, 29.399156], [2.909075, 3.137397, 37.176294], [2.962174, 3.117544, 44.952816], [-0.001881, 0.244304, 23.583656], [0.0, 0.360487, 31.340447], [0.012014, 0.423925, 39.111369], [2.785466, 3.013265, 23.58944], [2.777, 3.137487, 31.340447], [2.782546, 3.201279, 39.133161], [2.759559, 2.861925, 0.055424], [0.002443, 0.272616, 27.4569], [0.0, 0.360487, 35.231012], [0.002585, 0.445242, 42.988228], [2.774188, 3.052066, 27.456628], [2.777, 3.137486, 35.231012], [2.786993, 3.225832, 43.035046], [2.772588, 0.280546, 25.532785], [2.77765, 0.360087, 33.285729], [2.783039, 0.421095, 41.058962], [5.554391, 3.056707, 25.48753], [5.55335, 3.137088, 33.285729], [5.559058, 3.196445, 41.057985], [2.784955, 0.267884, 21.747058], [2.779086, 0.33326, 29.406861], [2.77635, 0.360886, 37.176294], [2.780234, 0.439885, 44.925148], [-0.00119, 3.108491, 29.400156], [0.00065, 3.137886, 37.176294], [-0.004374, 3.20667, 44.923427]]}}, "run_times": ["r²SCAN relaxation of a strained layer in the DFT code, 4 runs (20 atoms): 20 to 123 s each on 16 vCPUs (AMD EPYC, Intel Xeon).", "r²SCAN bands and permittivity of a strained layer in the DFT code, 2 runs (20 atoms): 118 to 233 s each on 16 vCPUs (Intel Xeon).", "r²SCAN, HSE06, dielectric-dependent hybrid and spin–orbit levels of a strained layer in the DFT code, 2 runs (20 atoms): 158 to 265 s each on 16 vCPUs (AMD EPYC, Intel Xeon).", "r²SCAN relaxation of the superlattice (120 atoms): 562 s on 16 vCPUs (Intel Xeon)."]}